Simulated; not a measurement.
{"formula": "Cu2Se", "space_group": "C2/m", "property": "one free layer's structure and bands, and the energy to peel it off the crystal", "method": {"name": "r²SCAN+rVV10", "program": "dft", "known_error": "In our tests its exfoliation energies lay within the wide scatter of measurements for three crystals and 35% under the one measurement for a fourth, and of gapless layers only graphene has been compared, whose work function it put 0.3 eV too low."}, "notes": ["The layer's values leave out spin–orbit coupling.", "The shortest contact between the crystal's layers is Se–Se.", "The layer was relaxed with about 14 Å of vacuum between its images, keeping its symmetry, and wasn't tested for distortions or unstable vibrations. Its cell is converged to about 0.3% by its stress, with any steps made between relaxations in fixed cells.", "The space group and the ground state are the bulk crystal's, as are the sizes of the errors in the later notes, though their warnings about the method hold for the layer too.", "The remaining notes are on the crystal's structure and ground state.", "r²SCAN+rVV10 puts Cu's and Ag's filled d levels too high, so such a compound's gap is typically 0.6 to 1.1 eV too narrow, and can close."], "caution": "Some of these results are doubtful; see the notes after them.", "structure": {"free_layer": {"layer_group_in_its_standard_setting": "c2/m11", "cell": {"a": 3.84, "b": 4.192, "gamma": 117.26}, "columns": ["element", "x", "y", "height_Å"], "atoms": [["Cu", 0.0338, 0.0676, -1.322], ["Cu", 0.3449, 0.6898, -0.43], ["Cu", 0.6551, 0.3102, 0.43], ["Cu", 0.9662, 0.9324, 1.322], ["Se", 0.724, 0.448, -1.978], ["Se", 0.276, 0.552, 1.978]], "relaxed_in": "r²SCAN+rVV10"}, "bulk_crystal": {"cell": {"a": 7.514, "b": 3.819, "c": 6.861, "beta": 98.56}, "sites": [["Cu", "4i", 0.0103, 0, 0.3059], ["Cu", "4i", 0.3375, 0, 0.4365], ["Se", "4i", 0.3111, 0, 0.7914]], "relaxed_in": "r²SCAN+rVV10", "starting_structure": "a calculated one from the Alexandria database"}}, "values": {"exfoliation_energy_meV_per_Å2": 25.6, "exfoliation_energy_meV_per_atom": 61, "layer_band_gap_eV": 0.0, "layer_states_at_fermi_level_per_eV_per_atom": 0.16, "layer_band_overlap_eV": 0.19, "layer_work_function_eV": 4.66, "layer_magnetic_order": "none", "layer_thickness_between_outermost_nuclei_Å": 3.96, "layer_strain_when_freed_percent": {"least": -0.8, "greatest": 0.5}, "layer_spacing_in_the_crystal_Å": 6.78, "shortest_contact_between_layers_Å": 3.67}, "ground_state": {"method": "r²SCAN+rVV10", "program": "dft", "energy_above_hull_meV_per_atom": 52, "magnetic_order": "none"}, "notes_on_the_results": {"notes": ["The layer's bands overlap only slightly, and the method makes gaps too narrow, so the real layer may have one."]}, "run_times": {"this_property": ["r²SCAN+rVV10 single point, 8 runs (6 atoms): from 13 s (225 k-points, spin-polarised, cell with vacuum) to 32 s (2,250 k-points) on 16 vCPUs (AMD EPYC), summing to 2.9 min.", "r²SCAN+rVV10 single point, 2 runs (6 atoms, 225 k-points, cell with vacuum): 21 to 24 s each on 4 vCPUs (AMD EPYC).", "r²SCAN+rVV10 relaxation in a fixed cell, 5 runs (6 atoms, 225 k-points, cell with vacuum): from 10 s (4 steps) to 12 s (5 steps) on 16 vCPUs (AMD EPYC), summing to 56 s.", "r²SCAN+rVV10 single point with band energies, 2 runs (6 atoms, 225 k-points, cell with vacuum): 10 s (bands at 22 k-points) and 12 s (bands at 250 k-points) on 16 vCPUs (AMD EPYC).", "Together these used 69 vCPU-minutes."]}}